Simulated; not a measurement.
{"formula": "BaNb8O14", "space_group": "Pbam", "property": "orbital make-up of the electronic states", "method": {"name": "r²SCAN, with Löwdin's projections of the states", "program": "our DFT code", "known_error": "In our tests on 61 crystals, our DFT code and VASP agreed within 0.05 eV on a centre and 1 point on a share nine times in ten, but another choice of orbitals often changes a share by 10 to 60% of itself, and typically moves a centre by 0.1 eV, or by 0.3 for an early metal's d and 0.7 for a metal's p."}, "notes": ["Our DFT code projects the states on free atoms' orbitals, made orthogonal by Löwdin's method, and our own script averages over energy, so counts and shares are approximate.", "A shell's centre is the mean energy of the middle 80% of its filled states, over all its element's atoms, and its marks are the means around their 10% and 90% points. Its count includes its share of the bonds, so a formally empty shell has one too.", "What a shell has below the lowest energy that is counted, as in the 2s bands of N, O and F, is left out, so its count can be short.", "Energies are from the valence-band top, and states are counted down to −12 eV, or −17 for Ba 5p. A shell may have gaps between its marks, so its centre is a mean and needn't be a level. Weight in a distant band can pull a mark far out, and the centre too.", "The shares of the highest filled and the lowest empty state are means over any states that are degenerate with them. Those within 0.3 eV can differ, since a flatter band nearby can outweigh that state.", "The rest of the states lies in shells that aren't named, such as most elements' outer s, or in no orbital, as between the atoms. Most metals' empty p shells aren't projected on, so their neighbours' counts and shares take in part of that weight.", "The empty d shell of Ba is projected on for the shares, and not for the counts.", "The d shell of Ba is wide enough to take in part of the neighbours' states, so its weight in the filled states can be too high.", "These states are calculated without spin–orbit coupling, which would split Ba 5p."], "caution": "The crystal's structure or ground state is in some doubt; see the notes after the results.", "structure": {"cell": {"a": 9.378, "b": 10.283, "c": 5.956}, "sites": [["Ba", "2a", 0, 0, 0], ["Nb", "4g", 0.119, 0.3351, 0], ["Nb", "4h", 0.1184, 0.8367, 0.5], ["Nb", "8i", 0.1238, 0.5763, 0.2311], ["O", "2b", 0, 0, 0.5], ["O", "2d", 0, 0.5, 0.5], ["O", "4g", 0.2431, 0.1553, 0], ["O", "4h", 0.2305, 0.6788, 0.5], ["O", "8i", 0.0063, 0.7534, 0.2477], ["O", "8i", 0.2435, 0.9126, 0.2508]], "relaxed_in": "r²SCAN", "starting_structure": "a calculated one from the Materials Project"}, "values": {"filled_shells": {"Ba 5p": {"electrons_per_atom": 5.9, "centre_eV": -12.79, "lower_mark_eV": -12.9, "upper_mark_eV": -11.3}, "Nb 4d": {"electrons_per_atom": 3.1, "centre_eV": -3.59, "lower_mark_eV": -7.1, "upper_mark_eV": -0.3}, "O 2p": {"electrons_per_atom": 4.9, "centre_eV": -4.98, "lower_mark_eV": -7.0, "upper_mark_eV": -3.3}}, "shares_within_0.3_eV_of_the_valence_band_top_percent": {"Nb 4d": 81, "O 2p": 14, "the rest": 5}, "shares_within_0.3_eV_of_the_conduction_band_bottom_percent": {"Nb 4d": 86, "O 2p": 10, "Ba 5d": 1, "the rest": 2}, "shares_of_the_highest_filled_state_percent": {"Nb 4d": 78, "O 2p": 16, "the rest": 6}, "shares_of_the_lowest_empty_state_percent": {"Nb 4d": 86, "O 2p": 11, "the rest": 3}}, "ground_state": {"method": "r²SCAN", "program": "our DFT code", "energy_above_hull_meV_per_atom": 0, "magnetic_order": "none"}, "notes_on_the_results": {"notes": ["The highest energy at which Ba 5p holds most of the states is −12.70 eV, and the next band begins 5.10 eV above that.", "The remaining notes are on the crystal's structure and ground state.", "In r²SCAN, a gap as narrow as this crystal's is often half the real one, or less."]}, "run_times": {"this_property": ["Our DFT code, r²SCAN single point with density of states, 2 runs (46 atoms, 45 k-points, 360-point k-mesh for the density of states): 2.0 to 2.1 min each on 16 vCPUs (AMD EPYC).", "Of these, the runs added for the analysis of the shells used 32 vCPU-minutes.", "Of these, the runs added for the analysis of the band edges used 34 vCPU-minutes."]}}